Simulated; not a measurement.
{"formula": "MgTe", "space_group": "I4/m", "property": "spin–orbit splittings at the band edges", "method": {"name": "r²SCAN with spin–orbit coupling", "program": "dft", "known_error": "In our tests on 11 semiconductors with no atom heavier than tellurium, r²SCAN's split-off energies were typically 5% under the measured ones (in Carrier and Wei, arXiv:cond-mat/0403409), while its gaps are usually too narrow, and its spin splittings have had only one test against measurement (Sakano et al., arXiv:1205.3005)."}, "notes": ["The bands, and so the gap, were made self-consistent with spin–orbit coupling, with no atom moved.", "The crystal has an inversion, which with time reversal keeps every level twofold, so no band's spins are split.", "The remaining notes are on the crystal's structure and ground state.", "The gap in r²SCAN+rVV10 is typically 20 to 30% too narrow, by our tests.", "With spin–orbit coupling a gap in r²SCAN+rVV10 is usually too narrow, so it needn't be nearer the real one than the gap without."], "caution": "The crystal's structure or ground state is in some doubt; see the notes after the results.", "structure": {"cell": {"a": 11.714, "c": 4.55}, "sites": [["Mg", "8h", 0.1337, 0.2948, 0], ["Te", "8h", 0.1007, 0.7234, 0]], "relaxed_in": "r²SCAN+rVV10", "starting_structure": "a calculated one from the Alexandria database"}, "values": {"r²SCAN_gap_without_the_coupling_eV": 3.13, "r²SCAN_gap_with_the_coupling_eV": 2.97, "valence_top_at": "Γ", "conduction_bottom_at": "Γ", "valence_spin_splitting_meV": 0, "valence_spin_splitting_coefficient_α_eV_Å": 0, "conduction_spin_splitting_meV": 0, "conduction_spin_splitting_coefficient_α_eV_Å": 0}, "measured": ["Measured on MgTe (phase not stated): band gap 3.49 eV.", "Measured on MgTe (phase not stated): band gap 3.6 eV.", "Measured on MgTe (F-43m): band gap 3.67 eV (2 K)."], "ground_state": {"method": "r²SCAN+rVV10", "program": "dft", "energy_above_hull_meV_per_atom": 111, "magnetic_order": "none"}, "notes_on_the_results": {"notes": ["Without the coupling, neither edge is a threefold level that lies clear of the other bands, so no split-off energy is given.", "The remaining notes are on the crystal's structure and ground state.", "The crystal lies 111 meV per atom above another structure of this formula, a measured one (COD 1538744) in space group P6_3mc."]}, "run_times": {"this_property": ["r²SCAN single point, 2 runs (8 atoms): 5 s (45 k-points) and 10 s (160 k-points) on 4 vCPUs.", "r²SCAN single point with band energies, 2 runs (8 atoms, 45 k-points): 6 s (bands at 3 k-points) and 10 s (bands at 36 k-points) on 4 vCPUs.", "r²SCAN+SOC single point with band energies (8 atoms, 45 k-points, with a search for the band edges over many further k-points): 11 s on 16 vCPUs (AMD EPYC).", "Together these used 5.0 vCPU-minutes."]}}